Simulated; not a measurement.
{"step": "CH3NCH2* → CH3NCH* + H*", "face": "TiN(100)", "about": "Part of a network of reactions for the thermal atomic layer deposition of TiN on itself. The slab was cut from the crystal at rev-vdW-DF2's lattice (a = 4.230 Å), and is 6.4 Å thick, with its lowest 50% of atoms held and N and Ti outermost. In rev-vdW-DF2 it had the lowest surface energy of 6 endings with the film's own formula, of 6 low-index faces that aren't polar, each in its smallest cell. In rev-vdW-DF2's tests of this slab with Cl, CO and an adatom, a finer k-mesh than the energies' moved an energy of adsorption by up to 0.03 eV (1.4%), a wider cell (where the site was the same) by 0.010 eV (0.5%), and more held layers by 0.12 eV (6.2%), where the percentages are of those energies' mean size. Its low work function can bring the program's warning of density in the vacuum, but 7.5 Å more vacuum moved the energies of NH₃, NH₂ and Br by under 0.001 eV (0.1% of their binding). Vibrations are taken on a rigid slab, so by the reduced mass the stretch of a bond to one of its N, other than H's, can be a quarter or more too low.", "method": "Plane-wave PAW DFT in our DFT code. rev-vdW-DF2 made the structures and vibrations, from starts that learned potentials proposed, and r²SCAN+rVV10, optB88-vdW and RPBE are single points on those structures. optB88-vdW is close kin to rev-vdW-DF2, so their agreement shows little, and RPBE has no dispersion, so it binds large fragments too weakly. A star marks what is adsorbed. Each fragment is alone in its cell on a clean face, where a film that grows is crowded and rough. Energies are electronic, with no zero-point energy unless they say so. The slab is Ti48N48, with its lowest 48 atoms held, in a cell of 1.07 nm² by 25 Å, with a dipole correction. Its k-mesh is 2×2 shifted for structures and 3×3 for energies, which are extrapolated from a Gaussian smearing of 0.2 eV. Each energy had a search for lower electronic states. rev-vdW-DF2's also tested for a magnet, and the other methods have spin only where it found one. Wavenumbers are with the slab held still, so by the reduced mass the stretch of a bond to one of its atoms is too low, by up to about half where that atom is much the lighter. Reactants and products are each at their lowest found, and apart, from runs that aren't among those timed here. Free molecules and solids were relaxed in rev-vdW-DF2 too, in cells and meshes of their own, and each method has one cutoff for them and the slab. Atoms count as bonded within 1.22 times the sum of their covalent radii plus 0.1 Å, and hollows of different stacking aren't told apart.", "search": "The learned potential PET-MAD began 18 scans and 40 guesses with the bonds half made, and refined the lowest, which it also tried at 24 other places. Another learned potential climbed from 32 copies of the lowest tops. DFT tried 3 of the lowest paths, and a lower one may exist. Moves between sites and conformers are taken to be faster than the step. One calculator jumped between all these structures, which is the likely cause of any warning on its trajectory's energy.", "known_errors": ["Against 15 barriers of small molecules on Ru, Rh, Ir and NiAl, derived from measurements (three are those of functionals that match molecular beams, one of them RPBE), the mean absolute error was 0.41 eV (46% of the mean size) in rev-vdW-DF2, 0.50 (55%) in r²SCAN+rVV10, 0.35 (39%) in optB88-vdW and 0.16 (18%) in RPBE. On average rev-vdW-DF2 put the 7 from the gas 0.56 eV (77%) too low, the 5 splittings on the surface 0.29 eV (31%) too low and the 3 recombinations 0.28 eV (22%) too high. In rev-vdW-DF2, 29 differences between them of over 0.2 eV (0.87 on average) were 58% off, and 86% had the right sign. So rev-vdW-DF2 missed our pass mark (0.2 eV and 25%, with differences under 50% off and 85% right in sign). RPBE met it. Trends between faces are barely tested. No measured case had a halogen, a precursor or a large ligand, or was on Mo or a silicide.", "A random 162 steps were searched again on PET-MAD alone, about three times as hard and from another seed. In rev-vdW-DF2 its top was over 0.1 eV lower (about 14% of a typical barrier) in 24, and that much higher in 11. Only 10 of the lower ones were converged saddles that lead to the products, and those were at most 0.5 eV lower.", "As a test of the program alone, VASP made r²SCAN+rVV10 single points on the same structures for 1099 steps of smaller fragments without spin. Its barriers differed from our DFT code's by a mean 0.004 eV (0.6% of their mean size), and by at most 0.03."], "outcome": "The top is a saddle that was converged on DFT's forces, with a negative curvature along its mode. DFT relaxations from its two sides gave the structures before and after it. Those could stop at 0.05 eV/Å, so either may be a shelf and no true minimum.", "top_above_the_reactants_eV": {"rev-vdW-DF2": 1.12, "r²SCAN+rVV10": 1.11, "optB88-vdW": 1.19, "RPBE": 1.29, "range": "0.18 eV, 15% of their mean size (0.08 eV without RPBE)"}, "top_above_the_free_molecule_eV": {"rev-vdW-DF2": 0.07, "r²SCAN+rVV10": -0.05, "optB88-vdW": 0.06, "RPBE": 1.02, "range": "1.07 eV, 357% of their mean size (0.12 eV without RPBE)", "signs": "differ"}, "reaction_energy_eV": {"rev-vdW-DF2": 0.7, "r²SCAN+rVV10": 0.48, "optB88-vdW": 0.6, "RPBE": 0.66, "range": "0.22 eV, 36% of their mean size (0.22 eV without RPBE)", "signs": "agree"}, "rates": {"about": "By transition-state theory, at kT/h over the highest in free energy of the top and the two sides, with no tunnelling, diffusion or count of equivalent paths. Where two fragments meet, a constant is per site, and is to be multiplied by both coverages. The adsorbate's atoms vibrate harmonically on a rigid slab, with imaginary modes and those under 50 cm⁻¹ raised to that, which understates the entropy of what is loosely bound.", "°C": [200, 300, 400], "forward": {"rev-vdW-DF2_zero_point_change_to_the_top_eV": -0.12, "rev-vdW-DF2_prefactor_over_the_top_at_300_°C_per_s": "6.2e+11", "log10_rate_constant_per_s": {"rev-vdW-DF2": [1.2, 3.0, 4.3], "r²SCAN+rVV10": [1.2, 3.1, 4.4], "optB88-vdW": [0.4, 2.4, 3.8], "RPBE": [-0.7, 1.4, 3.0], "range": [1.9, 1.7, 1.4], "range_without_RPBE": [0.8, 0.7, 0.6]}}, "backward": {"rev-vdW-DF2_zero_point_change_to_the_top_eV": 0.04, "rev-vdW-DF2_prefactor_over_the_top_at_300_°C_per_s": "2.1e+12", "log10_rate_constant_per_s": {"rev-vdW-DF2": [7.4, 8.3, 8.8], "r²SCAN+rVV10": [5.2, 6.5, 7.3], "optB88-vdW": [5.7, 6.8, 7.6], "RPBE": [5.1, 6.3, 7.2], "range": [2.3, 2.0, 1.6], "range_without_RPBE": [2.2, 1.8, 1.5]}}, "from_the_gas": {"about": "Of an ideal gas that is trapped at every collision, and then either leaves or takes this step, on 15 sites a nm².", "collisions_per_site_and_s_at_10_Pa": [12000.0, 11000.0, 10000.0], "log10_chance_per_collision": {"rev-vdW-DF2": [-5.2, -5.1, -5.0], "r²SCAN+rVV10": [-3.9, -4.0, -4.0], "optB88-vdW": [-5.1, -5.0, -4.9], "RPBE": [-15.3, -13.4, -12.1], "range": [11.4, 9.4, 8.1], "range_without_RPBE": [1.3, 1.1, 1.0]}}}, "in_rev-vdW-DF2": {"apart": {"CH3NCH2*": "N to 1 Ti", "CH3NCH*": "C to 1 Ti; N to 1 Ti", "H*": "H to 1 Ti"}, "along_the_path": {"before": {"eV_against_the_top_on_the_structures_mesh": -0.44, "parting_C1–H3_Å": 1.17, "bonded": "C to 1 N and 2 Ti; H to 1 Ti; N to 1 Ti"}, "top": {"eV_against_the_top_on_the_structures_mesh": 0.0, "parting_C1–H3_Å": 1.83, "bonded": "C to 1 N and 2 Ti; H to 1 Ti; N to 1 Ti"}, "after": {"eV_against_the_top_on_the_structures_mesh": -0.04, "parting_C1–H3_Å": 2.36, "bonded": "C to 1 N and 1 Ti; H to 1 Ti; N to 1 Ti"}}, "at_the_top": {"bonds_to_the_slab_Å": {"C1–N(s)": [1.41], "C1–Ti(s)": [2.6, 2.62], "H3–Ti(s)": [1.82], "N4–Ti(s)": [2.09]}, "own_bonds_Å": {"C1–H2": 1.11, "C1–N4": 1.33, "N4–C5": 1.44, "C5–H6": 1.1, "C5–H7": 1.11, "C5–H8": 1.11}, "bader_charge_e": -0.32, "bader_charges_e": {"C1": 0.85, "H2": 0.02, "H3": -0.38, "N4": -1.18, "C5": 0.37, "H6": 0.0, "H7": 0.01, "H8": -0.01}, "work_function_eV": {"clean": 3.17, "with_it": 3.25}, "d_band_centre_of_the_bonded_atoms_when_clean_eV": 0.79, "largest_move_of_a_slab_atom_Å": 0.26, "wavenumbers_cm-1": "450i 84 152 166 262 343 397 409 715 867 993 1031 1088 1135 1282 1366 1413 1426 1433 1454 2858 2879 2915 3007", "structure_Å": "C1 0.00 0.00 1.60; H2 0.21 -0.77 2.37; H3 -1.73 -0.58 1.77; N4 -0.06 1.29 1.93; C5 -0.53 1.64 3.24; H6 -0.32 2.69 3.45; H7 -1.63 1.47 3.31; H8 -0.05 1.02 4.03; Ti(s) -1.93 -0.68 -0.04; Ti(s) -0.19 2.02 -0.03; N(s) 0.28 -0.29 0.25"}}, "notes": ["No barrier was sought between the gas and its adsorbed state."], "run_times": ["a search for a fragment's poses with the learned potential PET-MAD (104 atoms): 426 s on 16 vCPUs (AMD EPYC).", "a search for a step's saddles with the learned potential PET-MAD (104 atoms): 875 s on 16 vCPUs (AMD EPYC).", "rev-vdW-DF2 search for a saddle and its ends in our DFT code, with the learned potential PET-MAD choosing the steps (104 atoms): 667 s on 16 vCPUs (AMD EPYC).", "rev-vdW-DF2 relaxation of a slab in our DFT code (96 atoms): 72 s on 16 vCPUs (Intel Xeon).", "rev-vdW-DF2 single point on a slab in our DFT code, with a search for lower electronic states, 3 runs (96 to 104 atoms): 53 to 343 s each on 16 vCPUs (AMD EPYC, Intel Xeon).", "r²SCAN+rVV10 single point on a slab in our DFT code, with a search for lower electronic states, 2 runs (96 to 104 atoms): 141 to 167 s each on 16 vCPUs (AMD EPYC).", "optB88-vdW single point on a slab in our DFT code, with a search for lower electronic states, 2 runs (96 to 104 atoms): 53 to 144 s each on 16 vCPUs (AMD EPYC, Intel Xeon).", "RPBE single point on a slab in our DFT code, with a search for lower electronic states, 2 runs (96 to 104 atoms): 67 to 125 s each on 16 vCPUs (Intel Xeon).", "searches for saddles and their ends with a learned potential, and not DFT (104 atoms): 17 s on one shared H100.", "rev-vdW-DF2 force constants of an adsorbate by finite differences in our DFT code, 2 runs (104 atoms): 278 to 521 s each on 16 vCPUs (AMD EPYC)."]}